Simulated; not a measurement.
{"formula": "Ba3Lu2Zn5O11", "space_group": "F-43m", "property": "band gap under pressure", "method": {"name": "r²SCAN, from cells of slightly less and more volume with the shape and atoms relaxed, at 0 K", "program": "dft", "known_error": "In our tests of r²SCAN on nine mostly stiff crystals without moments, the gap's dE/d ln V was on average 1.0 eV from the measured one and its dE/dP 7 meV per GPa, though a soft crystal's error per GPa can be many times that."}, "notes": ["The remaining notes are on the crystal's structure and ground state.", "The gap in r²SCAN is typically 20 to 30% too narrow, by our tests."], "structure": {"cell": {"a": 13.452}, "sites": [["Ba", "24f", 0.2057, 0, 0], ["Lu", "16e", 0.3362, 0.3362, 0.3362], ["Zn", "16e", 0.5835, 0.5835, 0.5835], ["Zn", "24g", 0.5833, 0.25, 0.25], ["O", "4a", 0, 0, 0], ["O", "4b", 0.5, 0.5, 0.5], ["O", "16e", 0.169, 0.169, 0.169], ["O", "16e", 0.8416, 0.8416, 0.8416], ["O", "48h", 0.1659, 0.1659, 0.4996]], "relaxed_in": "r²SCAN", "starting_structure": "a measured one from the Crystallography Open Database"}, "values": {"gap_slope_with_pressure_meV_per_GPa": 15.0, "gap_slope_with_log_volume_eV": -1.63, "least_direct_gap_slope_with_log_volume_eV": -1.63, "hydrostatic_bulk_modulus_GPa": 109}, "ground_state": {"method": "r²SCAN", "program": "dft", "energy_above_hull_meV_per_atom": 0, "band_gap_eV": 2.72, "magnetic_order": "none"}, "notes_on_the_results": {"notes": ["With 2% less and more volume (steps of 0.02 in ln V), and the shape and atoms relaxed, the pressure changes by +2.28 and −2.08 GPa, which is a bulk modulus of 109 GPa.", "The r²SCAN gap changes by +30 meV when squeezed and by −36 meV when stretched, so dE/d ln V is −1.63 eV and dE/dP is 15.0 meV per GPa.", "The gap stays direct, so the least direct gap has nearly the same slope."]}, "run_times": {"this_property": ["r²SCAN relaxation in a fixed cell, 3 runs (42 atoms, 4×4×4 k-mesh): from 18 s (2 steps) to 63 s (5 steps) on 16 vCPUs, summing to 2.1 min.", "r²SCAN single point with band energies, 3 runs (42 atoms, 16 k-points, bands at 16 k-points): 12 to 15 s each on 16 vCPUs (AMD EPYC), summing to 39 s.", "Together these used 45 vCPU-minutes."]}}